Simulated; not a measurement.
{"formula": "CuAlSe2", "space_group": "I-42d", "property": "relaxed structure and ground state", "method": {"name": "PBEsol", "program": "dft", "in_general": "The crystal is relaxed with density functional theory in a plane-wave PAW code, using PBEsol, a GGA functional, with spin. DFT starts from a learned potential's guess (PET-MAD or PET-OMat) where that lies near the starting structure, and from the starting structure too where the guess goes far. A few collinear magnetic orders are tried wherever a moment survives, and the relaxation keeps the starting symmetry unless such an order lowers it. All this is at 0 K, for perfectly ordered crystals, without zero-point energy, spin–orbit coupling, a Hubbard U or long-range dispersion forces."}, "values": {"volume_Å3_per_atom": 21.28, "density_g_per_cm3": 4.85, "formation_energy_eV_per_atom": -0.599, "band_gap_eV": 0.93, "least_direct_gap_eV": 0.93, "magnetic_order": "none"}, "structure": {"cell": {"a": 5.555, "c": 11.031}, "sites": [["Cu", "4a", 0, 0, 0], ["Al", "4b", 0, 0, 0.5], ["Se", "8d", 0.2473, 0.25, 0.125]], "relaxed_in": "PBEsol", "starting_structure": "a measured one from the Crystallography Open Database", "before_relaxation": {"space_group": "I-42d", "cell": {"a": 5.617, "c": 10.922}, "sites": [["Cu", "4a", 0, 0, 0], ["Al", "4b", 0, 0, 0.5], ["Se", "8d", 0.26, 0.25, 0.125]]}}, "measured": ["Measured at an unlisted temperature: a = 5.617 Å and c = 10.922 Å (Hahn et al., Zeitschrift für anorganische und allgemeine Chemie 271, 153, 1953; COD 1542202). The relaxed volume is 1.2% smaller. In the measured cell, the relaxed fractional coordinates put every atom within 0.08 Å of its measured place."], "notes_on_the_results": {"notes": ["Relaxed CuAlSe₂: space group I-42d, 8 atoms in the primitive cell, 21.28 Å³ per atom, 4.85 g/cm³", "Neighbours: Cu has 4 Se at 2.39 Å [CuSe₄ tetrahedron]. Al has 4 Se at 2.41 Å [AlSe₄ tetrahedron]. Se has 2 Cu at 2.39 Å and 2 Al at 2.41 Å. The shortest Cu–Cu distance is 3.91 Å, Cu–Al 3.91 Å and Al–Al 3.91 Å.", "Formation energy: −0.599 eV per atom, from fcc Cu (space group Fm-3m), fcc Al (space group Fm-3m) and trigonal Se (space group P3_121).", "Magnetism: no moments survive from a start with parallel spins.", "Band gap (PBEsol): 0.93 eV, direct, at Γ."]}, "run_times": {"this_calculation": ["PBEsol single point, 3 runs (8 atoms): from 7 s (245 k-points) to 22 s (75 k-points, spin-polarised) on 4 vCPUs, summing to 45 s.", "PBEsol relaxation (8 atoms, 5×5×5 k-mesh, 5 steps): 38 s on 4 vCPUs (Intel Xeon).", "PBEsol single point with band energies, 2 runs (8 atoms, 147 k-points): 5 s (bands at 3 k-points) and 10 s (bands at 90 k-points) on 4 vCPUs (AMD EPYC).", "Together these used 6.5 vCPU-minutes."]}}